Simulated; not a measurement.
{"formula": "U3O8", "space_group": "Cmcm", "property": "effective masses", "method": {"name": "r²SCAN+U without spin–orbit coupling or phonons, as the bare bands' conductivity masses, averaged over each edge's carriers at 300 K", "program": "The DFT code and BoltzTraP2 26.3.1"}, "notes": ["A carrier's mass is the harmonic mean over directions.", "The distance to the next band is the least at one k-point, among the states within 0.1 eV of the edge.", "The moments are held in their order, which a real crystal may have lost at 300 K. Another order, even of nearly the same energy, can halve or double a heavy mass.", "Values are capped at 50 mₑ. A heavier mass is only rough, and the interpolation's noise can make it far too light.", "These masses can depend strongly on the U, and with the same U two codes differed by a quarter in one of our tests. Real carriers in such a crystal may hop as small polarons, which are left out.", "In reality an actinide's 5f bands are much changed by spin–orbit coupling and by correlation, which are left out, so the figures for any edge that is made of them are only a rough guide.", "The remaining notes are on the crystal's structure and ground state.", "The ground state's moments on uranium are the spins alone, without the orbital moments that spin–orbit coupling brings. The real moments on uranium, and their order, may be quite different, or they may vanish.", "In our tests on UO₂, CeO₂ and CeF₃, the gap in r²SCAN+U was about 1 to 3 eV too narrow (against the measured gaps in Chen and Kaltsoyannis, J. Phys. Chem. C 126, 11426, 2022; Lukens et al., Chemical Science, 2023; and Itoh et al., Journal of Luminescence, 2009).", "With spin–orbit coupling a gap in r²SCAN+U is usually too narrow, so it needn't be nearer the real one than the gap without.", "r²SCAN+U can choose the wrong magnetic order, or give one to a crystal that really has none."], "caution": "Some of these results are doubtful; see the notes after them.", "values": {"electron_mass_mₑ": "over 50", "electron_masses_by_direction_mₑ": {"along a": "over 50", "along b": "over 50", "along c": "over 50"}, "electron_density_of_states_mass_mₑ": 46, "effective_density_of_conduction_states_at_300_K_per_cm3": 7.7e+21, "distance_to_the_next_conduction_band_of_its_spin_eV": 0.0, "hole_mass_mₑ": "over 50", "hole_masses_by_direction_mₑ": {"along c": "over 50", "along a": "over 50", "along b": "over 50"}, "hole_density_of_states_mass_mₑ": 36, "effective_density_of_valence_states_at_300_K_per_cm3": 5.5e+21, "distance_to_the_next_valence_band_of_its_spin_eV": 0.0}, "structure": {"cell": {"a": 7.084, "b": 11.513, "c": 8.336}, "sites": [["U", "4c", 0, 0.0113, 0.25], ["U", "4c", 0, 0.3332, 0.25], ["U", "4c", 0, 0.6509, 0.25], ["O", "4a", 0, 0, 0], ["O", "4c", 0, 0.8308, 0.25], ["O", "8f", 0, 0.3486, 0.5216], ["O", "8g", 0.1818, 0.1896, 0.25], ["O", "8g", 0.1826, 0.4779, 0.25]], "relaxed_in": "r²SCAN+U (U = 1 eV on uranium)", "starting_structure": "a measured one from the Crystallography Open Database"}, "ground_state": {"method": "r²SCAN+U", "program": "dft", "energy_above_hull_meV_per_atom": 0, "magnetic_order": "antiferromagnetic"}, "notes_on_the_results": {"notes": ["Electrons: 100 mₑ along a, 250 along b and 880 along c, with a harmonic mean of 200. Their density-of-states mass, with all bands and valleys, is 45.7 mₑ. At the edge's own wavevector, the next band of its spin lies 0.01 eV higher. Among the states within 0.1 eV of the edge, that vertical distance falls to zero.", "Holes: 920 mₑ along c, 1100 along a and 76000 along b, with a harmonic mean of 1500. Their density-of-states mass, with all bands and valleys, is 36.4 mₑ. At the edge's own wavevector, the next band of its spin lies 0.01 eV lower. Among the states within 0.1 eV of the edge, that vertical distance falls to zero.", "The gap of these bands, 1.55 eV, is well under HSE06's, 2.97, so their edges may be other states than the real ones, or have other shapes.", "The magnetic cell is twice as large as the crystal's primitive cell. That folds the bands, so the next band can be the same one, brought from another wavevector.", "The interpolation failed our checks on a uniform k-mesh of 90 points, so these masses are from one of 224, with any finer points near the band edges.", "The remaining notes are on the crystal's structure and ground state.", "The ground state's band edges weren't searched for again with spin–orbit coupling, so its gap with that may be too wide."], "on_the_method": {"known_error": "We have no test on magnets or on bands as narrow as its electrons' and holes', whose masses depend strongly on the functional and the U, and whose real carriers often hop as small polarons."}}, "run_times": {"this_property": ["r²SCAN+U single point with band energies, 14 runs (44 atoms, 64 k-points, spin-polarised): from 1.9 min (bands at 1 k-point) to 12 min (bands at 160 k-points) on 16 vCPUs (AMD EPYC), summing to 74 min.", "BoltzTraP2, band interpolation and Boltzmann transport, 2 runs (44 atoms, 40 bands): 6 s (24 irreducible k-points) and 6 s (179 irreducible k-points) on 4 vCPUs (AMD EPYC).", "Together these used 20 vCPU-hours."]}}